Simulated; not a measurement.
{"formula": "TiAu2Zn", "space_group": "Fm-3m", "property": "orbital make-up of the electronic states", "method": {"name": "r²SCAN, with Löwdin's projections of the states", "program": "our DFT code", "known_error": "In our tests on 61 crystals, our DFT code and VASP agreed within 0.05 eV on a centre and 1 point on a share nine times in ten, but another choice of orbitals often changes a share by 10 to 60% of itself, and typically moves a centre by 0.1 eV, or by 0.3 for an early metal's d and 0.7 for a metal's p."}, "notes": ["Our DFT code projects the states on free atoms' orbitals, made orthogonal by Löwdin's method, and our own script averages over energy, so counts and shares are approximate.", "A shell's centre is the mean energy of the middle 80% of its filled states, over all its element's atoms, and its marks are the means around their 10% and 90% points. Its count includes its share of the bonds, so a formally empty shell has one too.", "In our tests against measurement (in arXiv:1505.05245 and arXiv:2007.11150), r²SCAN put the d states of Zn and Cd 1.6 to 3.2 eV too high.", "Energies are from the Fermi level, and states are counted down to −12 eV, or −17 for Ti 3d and Zn 3d. A shell may have gaps between its marks, so its centre is a mean and needn't be a level. Weight in a distant band can pull a mark far out, and the centre too.", "Densities of states are of both spins, and are converged to about 5%, except beside narrow peaks and in dips. Those at the Fermi level are averaged over about 0.1 eV, so beside a steep edge they take in its tail.", "The rest of the states lies in shells that aren't named, such as most elements' outer s, or in no orbital, as between the atoms. Most metals' empty p shells aren't projected on, so their neighbours' counts and shares take in part of that weight.", "These states are calculated without spin–orbit coupling, which would split Au 5d."], "values": {"filled_shells": {"Ti 3d": {"electrons_per_atom": 3.1, "centre_eV": -2.08, "lower_mark_eV": -6.1, "upper_mark_eV": -0.2}, "Au 5d": {"electrons_per_atom": 9.6, "centre_eV": -5.21, "lower_mark_eV": -6.8, "upper_mark_eV": -3.7}, "Zn 3d": {"electrons_per_atom": 10.0, "centre_eV": -7.67, "lower_mark_eV": -7.9, "upper_mark_eV": -6.5}}, "states_at_the_fermi_level_per_eV_per_atom": 0.51, "mean_states_per_eV_per_atom_in_ranges_from_the_fermi_level": {"−1.5 to 0 eV": 0.51, "−0.3 to 0 eV": 0.65, "0 to 0.3 eV": 0.41, "0 to 1.5 eV": 0.94}, "shares_at_the_fermi_level_percent": {"Ti 3d": 68, "Au 5d": 11, "the rest": 21}, "states_at_the_fermi_level_per_eV_per_atom_of_its_element": {"Ti 3d": 1.39, "Au 5d": 0.11, "Zn 3d": 0.006}}, "structure": {"cell": {"a": 6.376}, "sites": [["Ti", "4a", 0, 0, 0], ["Au", "8c", 0.25, 0.25, 0.25], ["Zn", "4b", 0.5, 0.5, 0.5]], "relaxed_in": "r²SCAN", "starting_structure": "a calculated one from the Materials Project"}, "ground_state": {"method": "r²SCAN", "program": "our DFT code", "energy_above_hull_meV_per_atom": 18, "magnetic_order": "none"}, "notes_on_the_results": {"notes": ["Within 1.5 eV of the Fermi level the density of states, per eV and atom and averaged over about 0.1 eV, is highest (2.10) at +1.00 eV. It stays above half of that from +0.78 to +1.28 eV. Within 1.5 eV of the Fermi level it is lowest (0.35) at the lower end of that range."]}, "run_times": {"this_property": ["Our DFT code, r²SCAN single point with density of states (4 atoms, 10×10×10 k-mesh, 18×18×18 k-mesh for the density of states): 14 s on 4 vCPUs (AMD EPYC)."]}}